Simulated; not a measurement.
{"formula": "Sc6GeP2S3", "space_group": "C2/m", "property": "orbital make-up of the electronic states", "method": {"name": "r²SCAN, with Löwdin's projections of the states", "program": "our DFT code", "known_error": "In our tests on 61 crystals, our DFT code and VASP agreed within 0.05 eV on a centre and 1 point on a share nine times in ten, but another choice of orbitals often changes a share by 10 to 60% of itself, and typically moves a centre by 0.1 eV, or by 0.3 for an early metal's d and 0.7 for a metal's p."}, "notes": ["Our DFT code projects the states on free atoms' orbitals, made orthogonal by Löwdin's method, and our own script averages over energy, so counts and shares are approximate.", "A shell's centre is the mean energy of the middle 80% of its filled states, over all its element's atoms, and its marks are the means around their 10% and 90% points. Its count includes its share of the bonds, so a formally empty shell has one too.", "Energies are from the Fermi level, and states are counted down to −17 eV. A shell may have gaps between its marks, so its centre is a mean and needn't be a level. Weight in a distant band can pull a mark far out, and the centre too.", "Densities of states are of both spins, and are converged to about 5%, except beside narrow peaks and in dips. Those at the Fermi level are averaged over about 0.1 eV, so beside a steep edge they take in its tail.", "The rest of the states lies in shells that aren't named, such as most elements' outer s, or in no orbital, as between the atoms. Most metals' empty p shells aren't projected on, so their neighbours' counts and shares take in part of that weight.", "The d shell of Sc is wide enough to take in part of the neighbours' states, so its weight in the filled states and at the Fermi level can be too high."], "structure": {"cell": {"a": 16.384, "b": 3.744, "c": 7.521, "beta": 103.56}, "sites": [["Sc", "4i", 0.1664, 0, 0.0893], ["Sc", "4i", 0.1697, 0, 0.5778], ["Sc", "4i", 0.4986, 0, 0.7496], ["Ge", "2a", 0, 0, 0], ["P", "4i", 0.3331, 0, 0.666], ["S", "2c", 0, 0, 0.5], ["S", "4i", 0.3327, 0, 0.1679]], "relaxed_in": "r²SCAN", "starting_structure": "a calculated one from the Alexandria database"}, "values": {"filled_shells": {"Sc 3d": {"electrons_per_atom": 1.8, "centre_eV": -3.29, "lower_mark_eV": null, "upper_mark_eV": -0.6}, "Ge 4s": {"electrons_per_atom": 1.4, "centre_eV": -8.71, "lower_mark_eV": -9.1, "upper_mark_eV": -6.9}, "Ge 4p": {"electrons_per_atom": 3.4, "centre_eV": -2.12, "lower_mark_eV": -4.5, "upper_mark_eV": -1.1}, "P 3p": {"electrons_per_atom": 4.1, "centre_eV": -3.47, "lower_mark_eV": -5.2, "upper_mark_eV": -2.4}, "S 3p": {"electrons_per_atom": 4.8, "centre_eV": -5.11, "lower_mark_eV": -6.2, "upper_mark_eV": -3.7}}, "states_at_the_fermi_level_per_eV_per_atom": 0.29, "mean_states_per_eV_per_atom_in_ranges_from_the_fermi_level": {"−1.5 to 0 eV": 0.19, "−0.3 to 0 eV": 0.26, "0 to 0.3 eV": 0.34, "0 to 1.5 eV": 0.63}, "shares_at_the_fermi_level_percent": {"Sc 3d": 82, "S 3p": 5, "Ge 4p": 4, "P 3p": 3, "the rest": 6}, "states_at_the_fermi_level_per_eV_per_atom_of_its_element": {"Sc 3d": 0.48, "Ge 4s": 0.002, "Ge 4p": 0.13, "P 3p": 0.059, "S 3p": 0.055}}, "ground_state": {"method": "r²SCAN", "program": "our DFT code", "energy_above_hull_meV_per_atom": 7, "magnetic_order": "none"}, "notes_on_the_results": {"notes": ["Part of Sc 3d lies far down, among the s bands, which pull its lower mark down to −8.4 eV, so that isn't given as a value.", "Within 1.5 eV of the Fermi level the density of states, per eV and atom and averaged over about 0.1 eV, is highest (1.18) at the upper end of that range. Within 1.5 eV of the Fermi level it is lowest (0.14) at −0.75 eV."]}, "run_times": {"this_property": ["Our DFT code, r²SCAN single point with density of states (12 atoms, 500 k-points, 2,916-point k-mesh for the density of states): 71 s on 16 vCPUs (AMD EPYC)."]}}